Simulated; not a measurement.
{"conductor": "Ta (bcc)", "boundary": "Σ11 (554)/(-1-18)[1-10] asymmetric tilt boundary", "disorientation_deg": 50.5, "series": ["The resistance of grain boundaries in Ta (bcc): the misorientation of the (113) twin, on other planes through [1-10]", "The resistance of the Σ11 (554)/(-1-18)[1-10] asymmetric tilt boundary in cubic conductors"], "method": "Landauer transmission at zero bias between two semi-infinite perfect crystals, from plane-wave PAW DFT in our DFT code, in r²SCAN, PBEsol, LAK (the meta-GGA of Lebeda, Aschebrock and Kümmel) and PBEsol+SOC (with spin–orbit coupling), all on one structure. The junction's potential comes from a slab of 137 atoms, with about 15 Å or more of each crystal, k-points that span 38 Å or more, a Gaussian smearing of 0.1 eV and no search for lower electronic states. Each crystal's potential comes from a bulk run of its own. The plane waves fade out smoothly around 330 eV in r²SCAN, 300 eV in PBEsol, 570 eV in LAK and 300 eV in PBEsol+SOC. The conductance per area, G, is averaged over the electrons' energies at 300 K, with the atoms at rest, and is summed over 236 inequivalent k-points in r²SCAN, which the program refined. With G₁ and G₂ the perfect crystals' ballistic conductances, the specific resistance is 1/G − (1/G₁ + 1/G₂)/2, a formula that takes the arriving electrons' directions to be randomised. 1 fΩ m² is 10⁻¹⁵ Ω m². In r²SCAN, PBEsol, LAK and PBEsol+SOC we left out the program's second self-consistent run, at 300 K and on refined k-points.", "structure_found_by": "The clean boundary is flat, ordered and at 0 K. 2,333 trials on interatomic potentials, ranked by the learned potential PET-MAD, proposed its forms. r²SCAN relaxed the best in a periodic bicrystal, whose boundaries are about 13 Å apart, and this is the lowest that ended soundly, or the simplest that ties with it. It was then set between two perfect crystals at r²SCAN's lattice, which were held at the offset of that bicrystal's grains, and r²SCAN relaxed the 26 Å between them again, in a slab with about 7 Å or more of each.", "tests": "On 15 ordered grain boundaries in 11 conductors, 25 Å of each crystal in the slab changed the resistance by at most 0.5%. Relaxing a region about 10 Å thicker around each of those boundaries changed its resistance by at most 2%. As a second code, SIESTA with TBtrans repeated 200 of our smaller ordered boundaries in PBEsol, on the same structures and by the same formula. Of those, 95 had a guest, and 183 were drawn at random. It gave no result on 2 more. Our DFT code's whole resistance differed from SIESTA's by a median 1.3%, and by at most 20%.", "lab_check": "This method missed its lab check. As a share of what measured polycrystals show for each boundary crossed, which is itself uncertain by up to twofold, the median resistance of clean coincidence boundaries was about 90% in Al, 20% in Cu and 20% in Ni. Against less certain measurements it was about 50% in Au and 80% in Mo. Aluminium's coherent twin resisted 9 times as much as in its one measurement, in each of two programs. Earlier studies by this method missed too, as real boundaries in bulk metals resisted more than the calculated ones.", "results": {"r²SCAN": {"specific_resistance_fOhm_m2": 0.792, "conductance_per_fOhm_m2": 0.7319, "perfect_crystal's_ballistic_conductance_per_fOhm_m2": {"lower grain": 1.72, "upper grain": 1.76}, "percent_of_channels_reflected": {"lower grain": 57.5, "upper grain": 58.5}, "percent_that_must_reflect_for_want_of_a_channel_at_the_same_wavevector_of_this_cell": {"lower grain": 11.0, "upper grain": 13.0}, "program's_estimate_of_the_k_sum's_error_in_the_conductance_percent": 0.7}, "PBEsol": {"specific_resistance_fOhm_m2": 0.744, "conductance_per_fOhm_m2": 0.7678, "perfect_crystal's_ballistic_conductance_per_fOhm_m2": {"lower grain": 1.77, "upper grain": 1.81}, "percent_of_channels_reflected": {"lower grain": 56.6, "upper grain": 57.6}, "percent_that_must_reflect_for_want_of_a_channel_at_the_same_wavevector_of_this_cell": {"lower grain": 11.0, "upper grain": 13.0}, "program's_estimate_of_the_k_sum's_error_in_the_conductance_percent": 0.5}, "LAK": {"specific_resistance_fOhm_m2": 0.864, "conductance_per_fOhm_m2": 0.6822, "perfect_crystal's_ballistic_conductance_per_fOhm_m2": {"lower grain": 1.63, "upper grain": 1.69}, "percent_of_channels_reflected": {"lower grain": 58.2, "upper grain": 59.7}, "percent_that_must_reflect_for_want_of_a_channel_at_the_same_wavevector_of_this_cell": {"lower grain": 12.0, "upper grain": 15.0}, "program's_estimate_of_the_k_sum's_error_in_the_conductance_percent": 0.7}, "PBEsol+SOC": {"specific_resistance_fOhm_m2": 0.757, "conductance_per_fOhm_m2": 0.7583, "perfect_crystal's_ballistic_conductance_per_fOhm_m2": {"lower grain": 1.76, "upper grain": 1.8}, "percent_of_channels_reflected": {"lower grain": 56.9, "upper grain": 57.9}, "percent_that_must_reflect_for_want_of_a_channel_at_the_same_wavevector_of_this_cell": {"lower grain": 11.0, "upper grain": 13.0}, "program's_estimate_of_the_k_sum's_error_in_the_conductance_percent": 0.6}}, "range_across_methods_as_percent_of_their_mean": 15.3, "resistivity_that_one_such_boundary_across_a_line_every_10_nm_would_add_uOhm_cm": {"r²SCAN": 7.92, "PBEsol": 7.44, "LAK": 8.64, "PBEsol+SOC": 7.57}, "copper_calculated_likewise": {"boundary": "Σ5 (210)[001] symmetric tilt boundary", "specific_resistance_fOhm_m2": {"r²SCAN": 0.142, "PBEsol": 0.14, "LAK": 0.146}, "this_boundary's_over_that": {"r²SCAN": 5.6, "PBEsol": 5.3, "LAK": 5.9}}, "the_boundary": {"about": "In r²SCAN, for the clean boundary in the periodic bicrystal. A bond joins atoms within 3.99 Å. An atom is disturbed if its neighbours lie, as a root mean square, over a tenth of the shortest bond from their places in either grain. The grains are distorted even in their middles, so the bicrystal's two boundaries interact. ", "lattice_constants_A": [3.305, 3.305, 3.305], "energy_J_m2": 1.488, "excess_volume_A3_per_A2": 0.12, "repeat's_area_A2": 44.4, "the_boundary's_plane_is": "no mirror or glide plane", "disturbed_atoms_per_nm2": 31.6, "net_bonds_missing_per_nm2": 0.0, "shortest_distances_A": {"bicrystal": {"Ta–Ta": 2.55}, "bulk": {"Ta–Ta": 2.86}}}, "its_electrons": {"method": "r²SCAN", "percent_reflected_at_0.15_eV_below_the_Fermi_level_at_it_and_0.15_eV_above": [59, 58, 57], "least_and_most_Bader_charge_e": {"between_the_crystals": {"Ta": [-0.31, 0.24]}, "in_the_lower_crystal": {"Ta": 0.0}}}, "structure": {"repeat_in_the_plane_A": [[4.6737, 0.0, 0.0], [2.3369, 9.4924, 0.0]], "lower_crystal": {"fills_the_heights_below_A": 0.159, "vectors_A": [[-4.6737, 0.0, 0.0], [-2.3369, -9.4924, 0.0], [2.3369, 4.0271, 0.4068]], "atoms_A": [["Ta", 2.337, 0.0, 6.464]]}, "atoms_between_A": [["Ta", 2.337, 6.044, 0.346], ["Ta", 2.337, 0.581, 0.77], ["Ta", 4.674, 4.612, 1.165], ["Ta", 2.337, 8.63, 1.584], ["Ta", 2.337, 3.174, 1.996], ["Ta", 4.674, 7.204, 2.4], ["Ta", 4.674, 1.729, 2.8], ["Ta", 2.337, 5.775, 3.196], ["Ta", 2.337, 0.293, 3.639], ["Ta", 4.674, 4.345, 4.006], ["Ta", 2.337, 8.335, 4.454], ["Ta", 2.337, 2.904, 4.818], ["Ta", 4.674, 6.912, 5.264], ["Ta", 4.674, 1.45, 5.61], ["Ta", 2.337, 5.496, 6.048], ["Ta", 2.337, -0.021, 6.465], ["Ta", 4.674, 4.08, 6.849], ["Ta", 2.337, 8.0, 7.353], ["Ta", 2.337, 2.628, 7.609], ["Ta", 4.674, 6.586, 8.179], ["Ta", 4.674, 1.167, 8.352], ["Ta", 2.337, 5.19, 8.948], ["Ta", 4.674, 9.149, 9.268], ["Ta", 4.674, 3.765, 9.672], ["Ta", 2.337, 2.333, 10.4], ["Ta", 2.337, 7.663, 10.385], ["Ta", 4.674, 0.913, 10.975], ["Ta", 4.674, 6.191, 11.103], ["Ta", 2.337, 4.831, 11.914], ["Ta", 4.674, 8.823, 11.997], ["Ta", 4.674, 3.212, 12.441], ["Ta", 2.337, 2.034, 13.367], ["Ta", 4.674, 0.166, 13.412], ["Ta", 4.674, 5.331, 13.901], ["Ta", 2.337, 7.005, 14.014], ["Ta", 4.674, 9.121, 14.835], ["Ta", 4.674, 2.172, 15.216], ["Ta", 2.337, 4.375, 15.295], ["Ta", 4.674, 6.719, 16.072], ["Ta", 2.337, 8.926, 16.382], ["Ta", 2.337, 1.83, 16.744], ["Ta", 4.674, 4.131, 17.085], ["Ta", 2.337, 6.349, 17.586], ["Ta", 4.674, 8.72, 18.014], ["Ta", 4.674, 1.529, 18.354], ["Ta", 2.337, 3.798, 18.754], ["Ta", 4.674, 6.085, 19.198], ["Ta", 2.337, 8.394, 19.605], ["Ta", 2.337, 1.228, 20.009], ["Ta", 4.674, 3.499, 20.407], ["Ta", 2.337, 5.785, 20.822], ["Ta", 4.674, 8.109, 21.229], ["Ta", 4.674, 0.922, 21.631], ["Ta", 2.337, 3.204, 22.053], ["Ta", 4.674, 5.5, 22.436], ["Ta", 2.337, 7.817, 22.847], ["Ta", 2.337, 0.617, 23.272], ["Ta", 4.674, 2.915, 23.682], ["Ta", 2.337, 5.221, 24.071], ["Ta", 4.674, 7.522, 24.477], ["Ta", 4.674, 0.328, 24.896], ["Ta", 2.337, 2.629, 25.305], ["Ta", 4.674, 4.936, 25.703]], "upper_crystal": {"fills_the_heights_above_A": 25.905, "vectors_A": [[4.6737, 0.0, 0.0], [2.3369, 9.4924, 0.0], [2.3369, 2.3012, 0.4068]], "atoms_A": [["Ta", 4.674, -1.112, 19.6]]}}, "run_times": ["r²SCAN relaxation between two leads, in our DFT code (97 atoms): 19 s on one H100.", "r²SCAN transmission in our DFT code (137 atoms): 136 s on one H100.", "PBEsol transmission in our DFT code (137 atoms): 151 s on one H100.", "LAK transmission in our DFT code (137 atoms): 124 s on one H100.", "PBEsol+SOC transmission in our DFT code (137 atoms): 833 s on one H100."]}